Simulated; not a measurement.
{"fragment": "Ni(acac)2", "formula": "NiC10H14O4", "covered_by": "CH3*, 6 in the cell, or 3.9 a nm²", "abbreviations": {"acac": "acetylacetonate, C5H7O2"}, "face": "NiSi(111)", "about": "Part of a network of reactions for the thermal atomic layer deposition of NiSi on itself. The slab was cut from the crystal at rev-vdW-DF2's lattice (a = 5.156, b = 3.364, c = 5.600 Å), and is 8.2 Å thick, with its lowest 57% of atoms held and Ni and Si outermost. In rev-vdW-DF2 it had the lowest surface energy, by only 1 to 3%, of 39 endings of 9 low-index faces that aren't polar, each in its smallest cell, at chemical potentials midway between those of the film's equilibria with its two neighbouring solids. In rev-vdW-DF2's tests of this slab with Cl, CO and an adatom, a finer k-mesh than the energies' moved an energy of adsorption by up to 0.01 eV (0.8%), a wider cell (where the site was the same) by 0.009 eV (0.7%), and more held layers by 0.03 eV (2.3%), where the percentages are of those energies' mean size.", "method": "Plane-wave PAW DFT in our DFT code. rev-vdW-DF2 made the structures and vibrations, from starts that learned potentials proposed, and r²SCAN+rVV10, optB88-vdW and RPBE are single points on those structures. optB88-vdW is close kin to rev-vdW-DF2, so their agreement shows little. RPBE has no dispersion, so it binds large fragments too weakly, to the slab and to each other. A star marks what is adsorbed. Energies are electronic, with no zero-point energy unless they say so. PET-MAD ran with D3 dispersion. The slab is Ni56Si64, with its lowest 68 atoms held, in a cell of 1.54 nm² by 27.5 Å, with a dipole correction. Its k-mesh is 2×2 shifted for structures and 3×3 shifted for energies, which are extrapolated from a Gaussian smearing of 0.2 eV. Each energy had a search for lower electronic states. rev-vdW-DF2's also tested for a magnet, and the other methods have spin only where it found one. In a bond or a structure the slab's atoms are marked (s) and the layer's (l), and z is from the slab's highest atom under the layer alone. Atoms count as bonded within 1.22 times the sum of their covalent radii plus 0.1 Å, and hollows of different stacking aren't told apart. Wavenumbers are with the slab held still, so by the reduced mass the stretch of a bond to one of its atoms is too low, by up to about half where that atom is much the lighter. The layer is held still too, so the stretch of a heavy atom's bond to one of its light atoms can be several times too low. The layer's copies are spectators, and whatever the equation names is added to them. Every structure has that same count, which stay whole on the slab but are arranged anew, and its energy is taken against the layer alone, as its own search arranged it, which needn't be the lowest way. What is added can squeeze the spectators into the rest of a small cell, which can cost more than on a wide face at this coverage. Only a metal atom that is added, bare or in a complex, may bond to spectators, and not if one of its ligands is their like. Any other bond to one counts as another species, and so as another step. Whether such a layer would form, or last at a process's temperature, isn't tested here.", "the_layer_alone_in_rev-vdW-DF2": {"copies_by_their_bonds": {"C to 1 Si": 6}}, "known_errors": ["Against 9 binding energies of H, O and small molecules on Ru, Rh and Ir, derived from measurements, the mean absolute error was 0.33 eV (29% of the mean size) in rev-vdW-DF2, 0.49 (43%) in r²SCAN+rVV10, 0.33 (29%) in optB88-vdW and 0.29 (25%) in RPBE. In rev-vdW-DF2, all of them were too strong. RPBE's error is mostly that of NH₃ and two alkanes, which it binds too weakly or not at all. In rev-vdW-DF2, 7 differences between them of over 0.2 eV (0.61 on average) were 25% off, and 100% had the right sign. So rev-vdW-DF2 missed our pass mark (0.2 eV and 25%, with differences under 50% off and 85% right in sign). Trends between faces are barely tested. No measured case had a halogen, a precursor or a large ligand, or was on Mo or a compound.", "In all 26 whole reactions that were checked against tabulated enthalpies (of metal halides, carbonyls and RuO₄), all four methods put the way from the gaseous precursor to the film too far uphill, by a mean 1.6 to 1.9 eV a molecule (47% to 57% of the mean size). Their spread doesn't show this error, and how it's shared among the steps is unknown.", "That check is of clean faces. Among spectators only two values were checked, water's binding among O on Ru and CO's barrier to burning among O on Rh (with 0.44 of a layer, against the measured 0.5), and the mean absolute error was 0.18 eV (20% of the mean size) in rev-vdW-DF2, 0.33 (37%) in r²SCAN+rVV10, 0.18 (21%) in optB88-vdW and 0.27 (30%) in RPBE. These are too few for a pass.", "A lower arrangement may exist. A fragment that is no step's reactant has seldom had such a start.", "Of 161 random states and tops on covered faces, a search twice as long from another seed found one lower by over 0.1 eV for 29 (18%), by 1.12 eV at most, and only a higher one for 25. It found one for 1 of the 2 that had none.", "In 14 random cases with no spin in the narrower cells, VASP's r²SCAN+rVV10 gave the saddles' heights over their two ends within 0.008 eV of this program's on average (1.0% of their mean size), and 0.04 eV at worst."], "search": "The learned potential PET-MAD relaxed 56 starts, and then 72 changes to the lowest. The starts brought the free molecule down onto the layer or into a hole in it, or took its poses from the clean face, so a lower form may lie behind a barrier. Some were set aside, as one of the slab's atoms left its site (1 start); a spectator broke up (1 start). Another learned potential relaxed the lowest again. DFT relaxed 6 of the proposed structures. The given state is from one that was taken from the path of a step.", "reaction": "Ni(acac)2(g) → Ni(acac)2*", "its_energy_eV": {"covered": {"rev-vdW-DF2": -1.39, "r²SCAN+rVV10": -1.71, "optB88-vdW": -1.58, "RPBE": 1.38, "range": "3.09 eV, 204% of their mean size (0.32 eV without RPBE)", "signs": "differ, but only by RPBE's"}, "clean": {"rev-vdW-DF2": -2.47, "r²SCAN+rVV10": -2.86, "optB88-vdW": -2.65, "RPBE": -0.01}}, "rise_from_the_clean_face_eV": {"rev-vdW-DF2": 1.07, "r²SCAN+rVV10": 1.15, "optB88-vdW": 1.07, "RPBE": 1.39, "range": "0.32 eV, 27% of their mean size (0.08 eV without RPBE)", "signs": "agree"}, "entrance": "PET-MAD pressed the molecule through the layer onto the slab and lifted it off in several ways, and DFT relaxed only the highest point of the lowest one or two, with the height of its centre held and springs that keep its bonds from stretching far, which can raise it. A point whose layer then moved by over 0.8 Å is passed over, so the easiest way in may be lower. It lay 3.8 Å from the slab, and at -0.34 eV against the free molecule in rev-vdW-DF2. So no clear barrier over the gas was seen, but the potential may hide one further in. The layer moved by up to 0.3 Å in that relaxation, so a point further in may lie higher.", "in_rev-vdW-DF2": {"bonded": "C to 1 Si; O to 1 Si (×2); C to 1 Ni (×2)", "bonded_on_the_clean_face": "Ni to 1 Si; C to 1 Si; O to 1 Si (×2)", "bonds_to_the_slab_Å": {"C6–Si(s)": [1.96], "O7–Si(s)": [1.8], "C8–Ni(s)": [2.2], "C10–Ni(s)": [2.25], "O15–Si(s)": [1.8]}, "own_bonds_Å": {"C2–C6": 1.52, "Ni1–O7": 1.91, "C6–O7": 1.46, "C6–C8": 1.51, "C8–C10": 1.38, "C10–C11": 1.5, "Ni1–O15": 1.94, "C10–O15": 1.42, "C16–C20": 1.51, "Ni1–O21": 1.84, "C20–O21": 1.29, "C20–C22": 1.4, "C22–C24": 1.4, "C24–C25": 1.5, "Ni1–O29": 1.83, "C24–O29": 1.28}, "bader_charge_e": -1.71, "bader_charges_e": {"Ni1": 0.96, "C2": 0.04, "C6": -0.11, "O7": -1.23, "C8": -0.12, "C10": 0.36, "C11": 0.04, "O15": -1.25, "C16": 0.02, "C20": 0.72, "O21": -1.07, "C22": -0.05, "C24": 0.73, "C25": 0.02, "O29": -1.08}, "work_function_eV": {"the_layer_alone": 4.24, "with_it": 3.4}, "to_the_nearest_spectators_Å": ["H3–H(l) 2.05", "H18–H(l) 2.32", "O15–H(l) 2.38"], "structure_Å": "Ni1 0.00 0.00 2.35; C2 3.44 0.13 2.90; H3 3.60 1.21 2.81; H4 2.77 -0.04 3.77; H5 4.40 -0.37 3.09; C6 2.78 -0.42 1.65; O7 1.60 0.41 1.39; C8 2.46 -1.88 1.84; H9 3.25 -2.43 2.36; C10 1.21 -2.47 1.79; C11 0.86 -3.69 2.58; H12 0.20 -4.37 2.01; H13 1.77 -4.24 2.87; H14 0.32 -3.38 3.49; O15 0.10 -1.69 1.39; C16 -0.02 3.05 5.12; H17 1.03 2.93 5.40; H18 -0.08 3.93 4.46; H19 -0.62 3.24 6.02; C20 -0.49 1.83 4.37; O21 0.23 1.52 3.35; C22 -1.64 1.14 4.78; H23 -2.20 1.52 5.63; C24 -2.13 0.01 4.12; C25 -3.43 -0.64 4.54; H26 -3.87 -0.14 5.41; H27 -4.14 -0.60 3.70; H28 -3.25 -1.70 4.77; O29 -1.56 -0.56 3.12; Si(s) 3.63 -0.76 -0.08; Si(s) 1.07 0.96 -0.24; Ni(s) 2.30 -2.80 -0.15; Si(s) 0.21 -1.89 -0.39; H(l) 4.96 2.38 1.82; H(l) -0.95 3.84 2.32; H(l) -1.85 -2.80 2.18"}, "run_times": ["a search for a fragment's layers with the learned potential PET-MAD (200 atoms): 7,613 s on 16 vCPUs (AMD EPYC).", "anneals by molecular dynamics, and relaxations with a learned potential, and not DFT (144 atoms): 77 s on one shared H100.", "relaxations with a learned potential, and not DFT, 2 runs (144 to 173 atoms): 1 to 3 s each on one shared H100.", "rev-vdW-DF2 relaxation of a slab in our DFT code, 10 runs (144 to 173 atoms): 240 to 4,192 s each on 16 vCPUs (AMD EPYC, Intel Xeon).", "rev-vdW-DF2 single point on a slab in our DFT code, with a search for lower electronic states, 4 runs (144 atoms): 77 to 726 s each on 16 vCPUs (AMD EPYC, Intel Xeon).", "a search for a fragment's poses with the learned potential PET-MAD (149 atoms): 3,573 s on 16 vCPUs (AMD EPYC).", "a search for a fragment's poses among spectators with the learned potential PET-MAD (173 atoms): 2,782 s on 16 vCPUs (Intel Xeon).", "a run of our DFT code that needed more memory, 3 runs (144 to 173 atoms): 279 to 1,453 s each on 16 vCPUs (AMD EPYC, Intel Xeon).", "rev-vdW-DF2 single point on a slab in our DFT code, with a search for lower electronic states, 3 runs (144 to 173 atoms): 274 to 354 s each on 32 vCPUs (AMD EPYC).", "r²SCAN+rVV10 single point on a slab in our DFT code, with a search for lower electronic states, 4 runs (144 to 173 atoms): 330 to 590 s each on 16 vCPUs (AMD EPYC, Intel Xeon).", "optB88-vdW single point on a slab in our DFT code, with a search for lower electronic states, 4 runs (144 to 173 atoms): 84 to 337 s each on 16 vCPUs (AMD EPYC, Intel Xeon).", "RPBE single point on a slab in our DFT code, with a search for lower electronic states, 4 runs (144 to 173 atoms): 107 to 413 s each on 16 vCPUs (AMD EPYC, Intel Xeon).", "rev-vdW-DF2 force constants of an adsorbate by finite differences in our DFT code, 5 runs (173 atoms): 718 to 2,032 s each on 16 vCPUs (AMD EPYC, Intel Xeon).", "rev-vdW-DF2 relaxation with a molecule's height held in our DFT code, with the learned potential PET-MAD choosing the steps, 2 runs (173 atoms): 631 to 967 s each on 16 vCPUs (AMD EPYC, Intel Xeon)."]}